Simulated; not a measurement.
{"formula": "SrGd2O4", "space_group": "Pnma", "property": "magnetic ground state among collinear orders", "method": {"name": "r²SCAN", "program": "dft", "known_error": "On compounds whose moments are Gd's in our tests, it told rightly whether a magnet has a net moment or is an antiferromagnet in 74 of 88, and gave a net moment to 14 of the 68 antiferromagnets."}, "notes": ["The moments are spins alone, and a site's is that within a sphere whose radius is about 0.4 of its atom's shortest bond.", "A label such as Gd1 counts that element's sites, in the structure's order.", "The gap in r²SCAN is typically 20 to 30% too narrow, by our tests."], "caution": "Some of these results are doubtful; see the notes after them.", "values": {"magnetic_order": "antiferromagnetic", "kind_of_order_is_decided_in_this_method": true, "net_moment_μB_per_formula_unit": 0.0, "site_moments_μB": {"Gd1": [6.85, -6.85], "Gd2": [6.83, -6.83]}, "list_of_orders": [{"order": "the ground state's order (spins opposed in none of the Gd1–Gd1 pairs at 3.47 Å and all of the Gd2–Gd2 pairs at 3.56 Å)", "energy_meV_per_magnetic_atom": -3.5}, {"order": "spins opposed in all of the Gd1–Gd1 pairs at 3.47 Å, half of the Gd2–Gd2 pairs at 3.56 Å and all of the Gd1–Gd2 pairs at 6.04 Å", "energy_meV_per_magnetic_atom": -3.4}, {"order": "spins opposed in all of the Gd1–Gd1 pairs at 3.47 Å, half of the Gd2–Gd2 pairs at 3.56 Å and none of the Gd1–Gd2 pairs at 6.04 Å", "energy_meV_per_magnetic_atom": -3.3}, {"order": "parallel spins", "energy_meV_per_magnetic_atom": 0}]}, "structure": {"cell": {"a": 10.131, "b": 3.47, "c": 12.054}, "sites": [["Sr", "4c", 0.2508, 0.25, 0.1487], ["Gd", "4c", 0.4176, 0.25, 0.3888], ["Gd", "4c", 0.4255, 0.25, 0.8875], ["O", "4c", 0.009, 0.25, 0.2841], ["O", "4c", 0.1302, 0.25, 0.5185], ["O", "4c", 0.2146, 0.25, 0.8195], ["O", "4c", 0.4273, 0.25, 0.5794]], "relaxed_in": "r²SCAN", "starting_structure": "a measured one from the Crystallography Open Database"}, "ground_state": {"method": "r²SCAN", "program": "dft", "energy_above_hull_meV_per_atom": 0}, "notes_on_the_results": {"notes": ["By their coarse meshes of k-points, the list's energies can be several meV off.", "Spins are parallel out to 3.47 Å, and opposed in all of the Gd2–Gd2 pairs at 3.56 Å and in all of the Gd1–Gd1 pairs at 3.60 Å. The spins form alternating (102) layers, 1.8 to 3.4 Å apart.", "This is the lowest state found from 52 collinear starts. The list's distances and energies, per Gd, are from rougher runs with fewer k-points, on the structure relaxed from parallel spins. With the full k-points, and relaxed only where that promised a gain, this state lies 3.5 meV per Gd below parallel spins. The list leaves out further states, from −3.1 up."]}}